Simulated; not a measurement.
{"property": "core-level binding energies and their shifts (XPS)", "surface": "bare anatase TiO₂(101)", "species": "HCl (hydrogen chloride), adsorbed whole. Its Cl is bonded to 1 Ti of the surface. It donates 1 hydrogen bond.", "structure_from": "r²SCAN+rVV10 in our DFT code relaxed it, after a search with a learned potential. It's the lowest structure found in which the adsorbate stays whole, and its reactions, which may lead lower, weren't searched for. In that functional it lies at -0.59 eV from the clean slab and the free adsorbate.", "series": ["Core levels after adsorption of the hydrides of Si, P, S and Cl on bare anatase TiO₂(101), changing the element", "Core levels after adsorption of the hydrogen halides on bare anatase TiO₂(101), changing the halogen", "Core levels after adsorption of chlorinating gases on bare anatase TiO₂(101), changing the gas", "Core levels after adsorption of HCl on bare oxides, changing the oxide", "Core levels after adsorption of HCl on bare TiO₂ and SrTiO₃, changing the form and face"], "slab": "The slab was cut from the bulk crystal, with 4 corrugated layers, of which the lowest is held. Its back is bare and relaxed. Here its cell has 96 O, 48 Ti, Cl and H in all, on 1.16 nm², which makes 0.86 of the added species per nm².", "definition": "A binding energy is the energy that takes one electron out of that atom's core shell, with the other electrons relaxed and the nuclei held, as in the main line of an X-ray photoelectron spectrum (XPS). It counts from the clean face's vacuum level, with the substrate's own lines held where they are on the clean face, as spectra are aligned in practice. A measured spectrum counts from the sample's Fermi level, and so lies several eV lower, so it's the distances between the lines here, the substrate's included, that compare with one. A shift is this line less the other, so that a positive one is a higher binding energy. Its initial-state part is the change in the depth of the shell's Kohn–Sham level without a hole, and its final-state part is the rest, which is negative where the hole is better screened. Satellites, multiplets and vibrations are left out.", "method": "Plane-wave PAW DFT in VASP 6.6.1, in r²SCAN, HSE06 and PBEsol, all on that one structure, with a cutoff of 450 eV, real-space projectors, Gaussian smearing of 0.05 eV, the Γ point, and the Coulomb kernel cut off across the vacuum. The PAW files are O, Ti_sv, Cl_GW and H. Each energy is the difference of two self-consistent total energies, with and without the hole (ΔSCF). The hole is spherical and has no spin, and the rest of the core is frozen. The runs have no spin. The electron leaves the slab. Our own classical correction turns the thin slab, with a hole in every cell, into a thick solid with one hole. It treats the hole as a charge in a layered dielectric (after Komsa and Pasquarello, Phys. Rev. Lett. 110, 095505, 2013), whose permittivity is the slab's own answer to a field in r²SCAN. With a hole the bands' fillings are held, with few or no empty bands, so VASP's warnings of too few bands and of their order are expected. The energy is minimised until a step gains under 3 meV, or for at most 16 steps (twice, if those still gain over 30), in PBEsol from the ground state's orbitals, and then in each other functional from the last one's. That aims at the state which grows out of the ground state, though where the hole pulls an empty level down, electrons can drift into it. Charges are Bader's, from critic2, and count the hole's own. They're only a rough guide to a shift, since a hole makes its atom's basin swell, and the border between two atoms of one element moves easily. So a species' gain of Bader electrons overstates what the hole draws from the slab, most of all where its atom is bonded to the surface. A bond here is a distance within about 0.4 Å of the sum of two covalent radii.", "scale": "The calculation gives only differences, so each functional is made to match one measured line of each element, which no shift depends on: Cl 2p3/2 at 207.39 eV in HCl gas (as given by Beach, 1985); Ti 2p3/2 at 453.8 eV from the Fermi level in titanium (as given by the X-Ray Data Booklet), with HSE06 made to match r²SCAN on TiCl4 gas instead; O 1s at 539.9 eV in H2O gas (as given by Ozaki et al., 2016). ", "known_errors": "Our lab check was on OH, water and small molecules on oxides, half of them on TiO₂. r²SCAN missed 14 measured shifts between two lines of one element in one sample by 0.30 eV on average, or 11% of their mean size (HSE06 by 0.31 eV and PBEsol by 0.29 eV), and by 1.1 at most, and had the right sign in 14 of the 14 of 0.2 eV or more. It missed 4 distances between lines of unlike elements by 0.34 eV on average, or 0.16% (HSE06 by 0.26 eV and PBEsol by 0.53 eV), and by 0.5 at most. That met our own marks. It had no case like this one, with such a species on this sort of substrate, so these values' errors may be larger. A transition metal's own line in a compound is less sure: r²SCAN missed 6 measured shifts of Ti, Cr, Fe and Co between gases by 0.45 eV on average, or 18% (HSE06 by 0.30 eV). The scale of Ti is set in a metallic crystal, and carries over to other materials less well. On such scales r²SCAN's binding energies of gases were off from measurements by -0.1 to +0.1 eV for Sn, -1.2 to -0.3 eV for Ti, -1.1 to -0.3 eV for Cr, +0.3 to +0.4 eV for Fe and +0.2 to +0.9 eV for Co (at most 0.3%), and no other element was tested. A distance between such a line and another element's has that error too, and shifts between like compounds should be surer. On the molecules by which we chose the PAW files, r²SCAN's shifts differed on average from those of all-electron PySCF, whose whole core relaxes, by 0.09 eV for Cl (3%; 7 molecules; 0.03 eV in the final-state part alone), 0.09 eV for Ti (3%; 3 molecules; 0.10 eV in the final-state part alone) and 0.03 eV for O (2%; 8 molecules; 0.05 eV in the final-state part alone). In tests on a few insulators and semiconductors, a line moved by 0.03 eV on average and 0.16 at most with the holes twice as far apart, at the same coverage (21 holes, in PBEsol); by 0.03 eV on average and 0.10 at most with a thicker slab (9 holes, in PBEsol); by 0.01 eV on average and 0.08 at most with a finer k-mesh (15 holes, in PBEsol); by 0.03 eV on average and 0.13 at most with a cutoff of 600 eV and exact projectors (9 holes, in r²SCAN). Between our thin slabs of one compound, the distance of the substrate's own lines from each other varies by up to about 0.4 eV (0.7 in SrTiO₃). No shift of a surface species from a free molecule was checked against measurements, and such a one also has the error of the face's vacuum level. The lines are for this coverage, and include the field of the species in the other cells. In three PBEsol tests outside metals, a quarter of the coverage moved a line by 0.14 to 0.37 eV, or 14 to 27% of the species' change to the vacuum level. A line also depends on its structure: bonds 0.02 Å shorter moved one molecule's Hf 4f by 0.22 eV.", "substrate": {"about": "Its own lines are of a hole on one atom near the clean slab's middle, which is only 6 Å under its outermost atoms, moved by their initial-state shifts to the mean of that element's atoms there.", "binding_energy_eV": {"Ti 2p3/2": {"r²SCAN": 463.4, "HSE06": 463.7, "PBEsol": 462.98}, "O 1s": {"r²SCAN": 535.58, "HSE06": 535.64, "PBEsol": 535.67}}, "electronic_permittivity_in_the_slab's_middle_in_r²SCAN": 5.3, "change_of_the_vacuum_level_from_the_clean_face's_in_r²SCAN_eV": 0.03}, "lines": [{"line": "Cl 2p3/2", "atom": "Cl1", "which_is": "Cl in HCl, bonded to H, and to Ti of the surface", "atoms_like_it_with_itself": 1, "bond_lengths_ang": {"H": [1.32], "surface Ti": [2.85]}, "hydrogen_bonds": ["donated to O, 1.81 Å from the H"], "height_over_the_clean_face's_outermost_heavy_atom_ang": 1.7, "binding_energy_eV": {"r²SCAN": 205.62, "HSE06": 205.69, "PBEsol": 205.52}, "shifts": [{"from": "free HCl's Cl bonded to H", "eV": {"r²SCAN": -1.77, "HSE06": -1.7, "PBEsol": -1.87}, "initial-state_part_in_r²SCAN_eV": 0.37, "final-state_part_in_r²SCAN_eV": -2.14}], "in_r²SCAN": {"bader_charge_without_and_with_the_hole_e": [-0.43, 0.2], "species'_gain_of_bader_electrons_with_the_hole": 0.2, "correction_for_the_hole's_images_already_included_eV": 3.44}}, {"line": "Ti 2p3/2", "atom": "Ti2", "which_is": "surface Ti bonded to 5 O, and to Cl of the species", "atoms_like_it_with_itself": 1, "bond_lengths_ang": {"O": [1.81, 1.82, 1.96, 1.97, 2.05], "species Cl": [2.85]}, "height_over_the_clean_face's_outermost_heavy_atom_ang": -0.8, "binding_energy_eV": {"r²SCAN": 463.36, "HSE06": 463.61, "PBEsol": 462.95}, "shifts": [{"from": "the substrate's own line", "eV": {"r²SCAN": -0.04, "HSE06": -0.09, "PBEsol": -0.03}, "initial-state_part_in_r²SCAN_eV": -0.25, "final-state_part_in_r²SCAN_eV": 0.21}], "in_r²SCAN": {"bader_charge_without_and_with_the_hole_e": [2.27, 2.07], "correction_for_the_hole's_images_already_included_eV": 3.01}}], "agreement_of_the_functionals": {"shifts_whose_sign_they_agree_on": 1, "shifts_whose_sign_they_disagree_on": 0, "other_shifts_within_0.1_eV_of_zero_in_one_or_more": 1, "their_mean_span": "0.11 eV, or 13% of the shifts' mean size"}, "clean_face's_top_atoms'_binding_energies_in_r²SCAN_eV": ["Ti bonded to 5 O, 0.9 Å deep: 463.26", "Ti bonded to 6 O, 1.4 Å deep: 463.46"], "structure": {"about": "In Å, with z along the outward normal. The atoms with lines are numbered, and the rest of the species and the slab's nearest atoms follow.", "cell_ang": [[11.325, 0.0, 0.0], [0.0, 10.247, 0.0], [0.0, 0.0, 25.0]], "atoms": ["Cl1 0.00 0.00 0.00", "Ti2 -0.22 1.40 -2.47", "H 0.64 -1.00 -0.59", "O -0.22 2.36 -4.01", "O 1.59 -2.06 -1.70", "O -0.21 3.03 -1.65", "O -2.12 0.91 -2.35", "O 1.70 0.92 -2.41", "O -0.22 -0.52 -3.16", "Ti 1.67 -0.90 -3.18", "Ti -0.22 4.17 -3.08", "Ti -2.10 -0.92 -3.13", "O -2.09 -2.10 -1.71", "Ti 1.66 -3.69 -2.56"]}, "run_times": ["the ground state of a slab in VASP, in PBEsol and then r²SCAN and then HSE06, with its answer to a field (146 atoms): 5,932 s on 16 vCPUs (AMD EPYC).", "a core hole of a slab in VASP, in PBEsol and then r²SCAN and then HSE06, 2 runs (146 atoms): 1,613 to 3,112 s each on 16 vCPUs (AMD EPYC)."]}